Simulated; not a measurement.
{"material": "amorphous Ti₀.₈Nd₀.₂O₁.₉ on GaP", "family": "amorphous insulators on silicon, germanium and other cubic channels", "design": {"channel": "GaP", "host": "Ti", "guest": "Nd", "share": 0.2, "nitrogen": 0}, "what": "one cell of amorphous Ti₀.₈Nd₀.₂O₁.₉", "formula": "Nd8Ti32O76", "method": "Quenched from the melt with the learned potential PET-MAD, which also gave the vibrations, and relaxed with its cell in r²SCAN (our DFT code). The gap with vibrations is from one snapshot, so its difference from the gap at rest is noisy. A gap is at Γ. It passes over one filled level for every 20 anions, and up to as many empty ones that are spread over fewer than ten atoms. The number of empty levels that are passed over is 0 in r²SCAN, 0 in HSE06, and in dielectric-dependent PBE0 0 at rest and 4 in the snapshot. So those four gaps may not all end on the same level. With no empty level passed over in each, and the same filled ones, the gaps would be 3.30, 4.49, 5.05 and 4.71 eV. Our DFT code is version 0.2.0, and VASP is version 6.6.1, in our patched build r10. PET-MAD gives forces in two ways, as the gradient of its energy and by a quicker direct prediction, which needn't agree with it. This cell was quenched with the gradient, and the glasses in the method's own check against measurements with the direct forces. The optical permittivity is from r²SCAN in VASP.", "check_against_measurements": {"summary": "This method failed its check, against internal photoemission from one group on 12 channels and photoemission from seven groups on silicon. Between channels, a change in the insulator's conduction edge over the channel's valence edge was 0.68 eV off (root mean square), where 0.5 was allowed and predicting no change gives 0.70. A change of insulator was 0.69 eV off for electrons, against 0.64, and 0.87 for holes, against 0.92. Without silica, both were about twice as far off as predicting no change. Against internal photoemission, the conduction edges of insulators other than silica lay 0.5 eV too low on silicon, on average, and 0.5 eV too high on germanium. Barriers for holes were 0.7 eV too high on average, and Al₂O₃'s and HfO₂'s on silicon 0.9 to 2.3 eV too high. Nine of the alloy channels weren't compared, SiGe among them. The channel's gap, which the barrier for electrons subtracts, is unchecked, as are the density, the permittivity and the bonds.", "properties": {}}, "known_limit": "Where our DFT code holds a lanthanide's 4f shell in the core, it uses pslibrary's PAW files with an added f projector. That projector was set by agreement with VASP, so a repeat in VASP isn't wholly independent.", "caveats": ["The learned potential treated Nd as La. DFT has Nd with its 4f shell in the core, so the edges leave out any 4f levels.", "By our own rule, a cell is partly crystallised if its cations' strongest Bragg peak is over half a perfect crystal's. Glassy ones have 0.15 to 0.4 of it, and some lie between.", "The hybrid's gaps of these glasses can miss those of real films by about 2 eV either way. Silica's is 9.9 eV against a measured 8.9 (Afanas'ev and Stesmans, 2000)."], "quench_ps": 13.8, "partly_crystallised": false, "density_g_cm3": 3.984, "optical_permittivity_zz": 4.368, "gap_ev": {"r2scan": 3.3, "hse06": 4.486, "dielectric_dependent_pbe0": 5.05, "dielectric_dependent_pbe0_with_vibrations": 4.877}, "cations": {"Nd": {"anions_around": 7.75, "median_bond_angstrom": 2.5}, "Ti": {"anions_around": 5.156, "median_bond_angstrom": 1.893}}, "largest_force_left_ev_angstrom": 0.022, "structure_from_learned_potential": {"lattice_angstrom": [[11.849, 0.0, 0.0], [0.0, 11.849, 0.0], [0.0, 0.0, 11.849]], "sites_fractional": [["O", 0.8026, 0.2428, 0.5242], ["Ti", 0.4421, 0.3798, 0.3275], ["O", 0.4366, 0.2534, 0.2479], ["Ti", 0.7936, 0.2448, 0.6951], ["Ti", 0.4483, 0.8709, 0.2867], ["O", 0.4827, 0.4573, 0.986], ["O", 0.0952, 0.8355, 0.4609], ["Ti", 0.0075, 0.3913, 0.647], ["Nd", 0.1853, 0.1616, 0.7065], ["O", 0.4665, 0.8801, 0.1337], ["O", 0.7434, 0.0334, 0.3884], ["O", 0.8785, 0.4655, 0.6051], ["O", 0.1892, 0.5451, 0.5659], ["O", 0.8036, 0.7987, 0.4263], ["Ti", 0.4736, 0.1074, 0.917], ["O", 0.944, 0.6974, 0.2102], ["O", 0.9176, 0.865, 0.6182], ["Ti", 0.6246, 0.8825, 0.0675], ["O", 0.8156, 0.2551, 0.0011], ["O", 0.1885, 0.7644, 0.1936], ["O", 0.6331, 0.2397, 0.6373], ["Ti", 0.7655, 0.5348, 0.6867], ["O", 0.318, 0.1096, 0.928], ["Ti", 0.0419, 0.9053, 0.7173], ["O", 0.8989, 0.0798, 0.1175], ["O", 0.0539, 0.4771, 0.782], ["Ti", 0.7926, 0.0756, 0.2355], ["Nd", 0.2053, 0.6184, 0.745], ["O", 0.3385, 0.499, 0.2878], ["Ti", 0.5089, 0.5528, 0.6788], ["O", 0.238, 0.6703, 0.3789], ["Nd", 0.3725, 0.1304, 0.4205], ["Ti", 0.2116, 0.004, 0.9599], ["O", 0.1009, 0.9608, 0.2858], ["O", 0.1548, 0.3336, 0.6185], ["Ti", 0.6508, 0.3326, 0.5111], ["O", 0.8817, 0.9243, 0.2553], ["O", 0.5543, 0.7693, 0.975], ["O", 0.3899, 0.5084, 0.7677], ["O", 0.8702, 0.6238, 0.7624], ["Ti", 0.3727, 0.5333, 0.9325], ["O", 0.5603, 0.8436, 0.3926], ["Ti", 0.8224, 0.8188, 0.8841], ["O", 0.6966, 0.8, 0.182], ["Ti", 0.0153, 0.9734, 0.1586], ["O", 0.0707, 0.0246, 0.6224], ["Ti", 0.5664, 0.1482, 0.1905], ["Ti", 0.0931, 0.3937, 0.9222], ["O", 0.6648, 0.0226, 0.1543], ["O", 0.6956, 0.2108, 0.2364], ["O", 0.1348, 0.5591, 0.1802], ["O", 0.9567, 0.2589, 0.698], ["Ti", 0.9368, 0.5948, 0.898], ["Ti", 0.6196, 0.9779, 0.4521], ["O", 0.1774, 0.1613, 0.4655], ["O", 0.8492, 0.6909, 0.9728], ["O", 0.7624, 0.377, 0.7679], ["O", 0.1102, 0.0586, 0.0606], ["O", 0.5084, 0.0391, 0.3051], ["Ti", 0.0619, 0.7078, 0.1129], ["O", 0.1345, 0.7902, 0.7201], ["O", 0.6229, 0.469, 0.5762], ["O", 0.7452, 0.6123, 0.2993], ["O", 0.9104, 0.1627, 0.3298], ["O", 0.0465, 0.3517, 0.0781], ["O", 0.003, 0.3492, 0.4727], ["O", 0.5166, 0.2261, 0.8214], ["O", 0.3112, 0.3637, 0.4405], ["O", 0.5672, 0.4727, 0.2932], ["Ti", 0.8712, 0.3671, 0.0757], ["Ti", 0.0645, 0.4259, 0.2127], ["Ti", 0.8799, 0.2943, 0.3979], ["O", 0.142, 0.3416, 0.3022], ["O", 0.0709, 0.6434, 0.9621], ["O", 0.7527, 0.9113, 0.9772], ["O", 0.626, 0.544, 0.7798], ["O", 0.7301, 0.6538, 0.5833], ["O", 0.0225, 0.8524, 0.0678], ["Nd", 0.5855, 0.6492, 0.4282], ["Ti", 0.1617, 0.3071, 0.4601], ["Ti", 0.4989, 0.1523, 0.674], ["Ti", 0.3986, 0.7691, 0.0133], ["O", 0.7466, 0.3865, 0.3874], ["O", 0.5451, 0.9802, 0.9507], ["O", 0.3192, 0.9187, 0.3642], ["O", 0.3728, 0.6937, 0.8768], ["O", 0.0974, 0.2561, 0.8749], ["O", 0.2335, 0.4589, 0.9309], ["O", 0.7866, 0.1349, 0.7917], ["O", 0.4226, 0.717, 0.2795], ["O", 0.3642, 0.1911, 0.622], ["O", 0.734, 0.8067, 0.7601], ["O", 0.6652, 0.9032, 0.5822], ["Ti", 0.7206, 0.4723, 0.2563], ["Nd", 0.5445, 0.8448, 0.7781], ["Nd", 0.6329, 0.3561, 0.9216], ["Ti", 0.2894, 0.5371, 0.4571], ["O", 0.1266, 0.0087, 0.8323], ["O", 0.5359, 0.1889, 0.0437], ["O", 0.5004, 0.6994, 0.6525], ["O", 0.9045, 0.401, 0.2414], ["O", 0.4669, 0.0276, 0.7572], ["O", 0.7348, 0.4418, 0.1016], ["O", 0.9206, 0.4522, 0.9528], ["Ti", 0.7814, 0.8009, 0.5907], ["Nd", 0.9687, 0.9835, 0.4504], ["O", 0.5227, 0.2967, 0.441], ["O", 0.3517, 0.6329, 0.0767], ["Nd", 0.9324, 0.1057, 0.9208], ["Ti", 0.1859, 0.8321, 0.349], ["Ti", 0.8183, 0.7722, 0.2717], ["Ti", 0.2914, 0.6331, 0.2286], ["O", 0.4277, 0.5529, 0.5125], ["O", 0.5232, 0.068, 0.5323], ["O", 0.9377, 0.9095, 0.8411], ["O", 0.2885, 0.8739, 0.9841]]}, "structure_after_r2scan": {"lattice_angstrom": [[11.926, 0.157, -0.099], [0.157, 11.596, -0.3], [-0.099, -0.3, 11.769]], "sites_fractional": [["O", 0.8009, 0.2136, 0.5408], ["Ti", 0.446, 0.3832, 0.3325], ["O", 0.4496, 0.248, 0.2462], ["Ti", 0.7819, 0.2696, 0.7179], ["Ti", 0.4515, 0.8694, 0.2847], ["O", 0.4984, 0.4475, 0.9624], ["O", 0.105, 0.8305, 0.4606], ["Ti", 0.9946, 0.3785, 0.6658], ["Nd", 0.1925, 0.1636, 0.7231], ["O", 0.4738, 0.8702, 0.1314], ["O", 0.7509, 0.0247, 0.3882], ["O", 0.8451, 0.4171, 0.6318], ["O", 0.2008, 0.5517, 0.5663], ["O", 0.8416, 0.7925, 0.4237], ["Ti", 0.4669, 0.0797, 0.902], ["O", 0.975, 0.6617, 0.2115], ["O", 0.9164, 0.8777, 0.6199], ["Ti", 0.6298, 0.8434, 0.0727], ["O", 0.8367, 0.2723, 0.0279], ["O", 0.2088, 0.7704, 0.1884], ["O", 0.6309, 0.2455, 0.6487], ["Ti", 0.7391, 0.5374, 0.6901], ["O", 0.3133, 0.1101, 0.9072], ["Ti", 0.0337, 0.9203, 0.722], ["O", 0.8896, 0.0639, 0.1086], ["O", 0.0501, 0.4857, 0.7875], ["Ti", 0.791, 0.0609, 0.2312], ["Nd", 0.2017, 0.6184, 0.7519], ["O", 0.3473, 0.4862, 0.2637], ["Ti", 0.4876, 0.5516, 0.6493], ["O", 0.2439, 0.6678, 0.3663], ["Nd", 0.3716, 0.1382, 0.4271], ["Ti", 0.2076, 0.0129, 0.9646], ["O", 0.1026, 0.9602, 0.2895], ["O", 0.1495, 0.3315, 0.6337], ["Ti", 0.6496, 0.3214, 0.5132], ["O", 0.8913, 0.9086, 0.2512], ["O", 0.5615, 0.7414, 0.9734], ["O", 0.385, 0.5086, 0.7491], ["O", 0.8613, 0.613, 0.7478], ["Ti", 0.3927, 0.5369, 0.9195], ["O", 0.5789, 0.8367, 0.3668], ["Ti", 0.8122, 0.8608, 0.8765], ["O", 0.7305, 0.7679, 0.161], ["Ti", 0.0177, 0.9777, 0.1601], ["O", 0.0811, 0.0275, 0.6251], ["Ti", 0.5622, 0.129, 0.1922], ["Ti", 0.1054, 0.426, 0.9403], ["O", 0.6652, 0.9923, 0.1667], ["O", 0.6919, 0.1966, 0.2263], ["O", 0.1644, 0.5662, 0.1585], ["O", 0.9529, 0.2527, 0.7335], ["Ti", 0.9367, 0.6112, 0.8823], ["Ti", 0.6252, 0.9743, 0.4433], ["O", 0.1737, 0.169, 0.4508], ["O", 0.8648, 0.7341, 0.9486], ["O", 0.7227, 0.398, 0.7967], ["O", 0.1088, 0.0725, 0.0693], ["O", 0.5067, 0.0342, 0.3088], ["Ti", 0.0879, 0.7083, 0.104], ["O", 0.1091, 0.79, 0.7426], ["O", 0.6168, 0.4662, 0.5756], ["O", 0.7474, 0.6156, 0.3148], ["O", 0.9139, 0.1476, 0.3319], ["O", 0.0435, 0.4025, 0.0942], ["O", 0.9954, 0.3402, 0.4936], ["O", 0.5056, 0.2142, 0.829], ["O", 0.3054, 0.3466, 0.4279], ["O", 0.5757, 0.4672, 0.3087], ["Ti", 0.8746, 0.4064, 0.0832], ["Ti", 0.0513, 0.4966, 0.234], ["Ti", 0.8749, 0.269, 0.4251], ["O", 0.127, 0.4478, 0.3551], ["O", 0.0809, 0.6358, 0.9566], ["O", 0.6945, 0.9197, 0.9539], ["O", 0.6042, 0.5945, 0.7551], ["O", 0.7332, 0.646, 0.5678], ["O", 0.0291, 0.8502, 0.0705], ["Nd", 0.5733, 0.6476, 0.4257], ["Ti", 0.1572, 0.3162, 0.4733], ["Ti", 0.508, 0.1452, 0.6771], ["Ti", 0.3949, 0.7915, 0.9896], ["O", 0.7511, 0.3642, 0.3942], ["O", 0.453, 0.9214, 0.9194], ["O", 0.327, 0.9215, 0.3715], ["O", 0.3726, 0.7016, 0.8563], ["O", 0.1077, 0.2805, 0.8958], ["O", 0.2481, 0.4744, 0.9208], ["O", 0.7692, 0.1767, 0.8301], ["O", 0.4324, 0.7096, 0.2814], ["O", 0.3622, 0.1668, 0.6315], ["O", 0.7448, 0.8093, 0.7482], ["O", 0.6675, 0.883, 0.5619], ["Ti", 0.7297, 0.4696, 0.2697], ["Nd", 0.5517, 0.8055, 0.7741], ["Nd", 0.642, 0.31, 0.9517], ["Ti", 0.2696, 0.5318, 0.4376], ["O", 0.1171, 0.0238, 0.8416], ["O", 0.5384, 0.1405, 0.0359], ["O", 0.477, 0.6998, 0.6124], ["O", 0.8983, 0.4361, 0.2466], ["O", 0.5172, 0.0119, 0.7517], ["O", 0.7228, 0.4489, 0.1138], ["O", 0.9033, 0.4846, 0.9536], ["Ti", 0.79, 0.7921, 0.5816], ["Nd", 0.9673, 0.9706, 0.4496], ["O", 0.521, 0.2862, 0.4491], ["O", 0.3675, 0.6412, 0.0602], ["Nd", 0.95, 0.1424, 0.9277], ["Ti", 0.1954, 0.835, 0.3497], ["Ti", 0.8419, 0.7536, 0.2696], ["Ti", 0.313, 0.629, 0.2091], ["O", 0.4241, 0.5239, 0.4796], ["O", 0.5325, 0.0689, 0.5288], ["O", 0.9181, 0.9609, 0.8384], ["O", 0.2564, 0.8702, 0.9956]]}, "run_times": ["r²SCAN and HSE06 on the channel's crystal in our DFT code (8 atoms): 15 s on 16 vCPUs (AMD EPYC).", "melt and quench of the insulator on the channel with PET-MAD, 10 runs (216 atoms): 492 to 1,669 s each on 16 vCPUs (AMD EPYC, Intel Xeon).", "r²SCAN relaxation of the stack in our DFT code, 10 runs (216 atoms): 190 to 323 s each on 16 vCPUs (AMD EPYC, Intel Xeon).", "melt, quench and vibrations of the glass with PET-MAD, on its energy's gradient, 6 runs (116 atoms): 3,270 to 3,485 s each on 4 vCPUs (AMD EPYC).", "r²SCAN relaxation of the glass in our DFT code, 6 runs (116 atoms): 175 to 533 s each on 16 vCPUs (AMD EPYC).", "levels of the glass in our DFT code, once with HSE06 and twice with dielectric-dependent PBE0, 6 runs (116 atoms): 353 to 684 s each on 16 vCPUs (AMD EPYC, Intel Xeon)."]}